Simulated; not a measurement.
{"formula": "Rb2MgPu3O12", "space_group": "R-3m", "property": "refractive index and optical absorption", "method": {"name": "r²SCAN by independent particles, moved to HSE06's gap, without excitons, local fields, phonons or spin–orbit coupling", "program": "dft", "known_error": "We have no test on magnets, and in our tests on 54 other crystals with direct gaps over 1.2 eV, it missed the refractive index measured below the gap by 3% on average."}, "notes": ["Spin–orbit coupling, which is left out, splits a partly filled f shell, and may change the gap and this spectrum markedly.", "The onsets share the error of HSE06's gap. We have no test on such magnets, and in our tests on four magnetic dioxides of actinides HSE06 missed the measured gap by 0.3 eV on average.", "The remaining notes are on the crystal's structure and ground state.", "A partly filled 5f shell has several states in r²SCAN, and a calculation can end in one that is up to 0.1 eV per atom above the lowest, with another gap and another ranking of the magnetic orders.", "r²SCAN puts the filled 5f levels of plutonium too high and the empty ones too low, so the real gap may be much wider than r²SCAN's, as it was by 1.5 to 2 eV in our tests of three dioxides.", "With spin–orbit coupling a gap in r²SCAN is usually too narrow, so it needn't be nearer the real one than the gap without.", "r²SCAN can choose the wrong magnetic order, or give one to a crystal that really has none."], "caution": "Some of these results are doubtful; see the notes after them.", "values": {"refractive_index_at_long_wavelengths": 2.11, "electronic_permittivity": 4.44, "refractive_index_at_589_nm": 2.26, "refractive_index_at_589_nm_by_polarisation": {"across c": 2.33, "along c": 2.09}, "birefringence_at_long_wavelengths": 0.148, "birefringence_at_589_nm": 0.298, "abbe_number": null, "onset_of_direct_absorption_at_1_per_μm_eV": 2.69, "onset_above_band_gap_eV": 0.03, "onset_of_direct_absorption_at_10_per_μm_eV": 2.7, "direct_absorption_at_589_nm_per_μm": 0, "efficiency_of_an_ideal_solar_cell_0.5_μm_thick_by_direct_absorption_percent": 8.3}, "structure": {"cell": {"a": 7.814, "c": 17.301}, "sites": [["Rb", "6c", 0, 0, 0.3744], ["Mg", "3a", 0, 0, 0], ["Pu", "9d", 0.5, 0, 0.5], ["O", "18h", 0.1271, 0.8729, 0.9351], ["O", "18h", 0.13, 0.87, 0.1943]], "relaxed_in": "r²SCAN", "starting_structure": "a calculated one from the Alexandria database"}, "ground_state": {"method": "r²SCAN", "program": "dft", "energy_above_hull_meV_per_atom": 40, "magnetic_order": "antiferromagnetic", "kind_of_order_is_decided_in_this_method": false}, "notes_on_the_results": {"notes": ["Every transition is moved up by 1.58 eV, which makes the least direct gap 2.69 eV, as in HSE06. The band gap in HSE06 is 2.67 eV, and without phonons nothing is absorbed between the two.", "The transition across r²SCAN's least direct gap is forbidden or nearly so: its Kane energy 2|p|²/m is under 0.01 eV. No transition at that point up to 3.0 eV higher has a mean Kane energy of 1 eV. But absorption is strong just above that gap, so the transition across the least direct gap doesn't describe the edge.", "Some polarisation reaches 1 per μm at 2.69 eV, and at 3.42 eV all of them do, a spread of 0.72 eV. By axis, it is first reached at 2.69 eV across c and 3.11 eV along c. In between, the strongest absorption falls back to 1.1 per μm, at 3.06 eV.", "Up to 10 eV, the mean ε₂, smoothed by 0.1 eV, has peaks of 1.7 at 2.8 eV, 4.9 at 4.1 eV and 3.9 at 6.7 eV.", "The mean index rises by 0.2278 from 656 to 486 nm, for an Abbe number of 5.5, which doesn't count, since the crystal absorbs at or near those wavelengths.", "Sunlight (AM1.5G) offers 4.3 mA/cm² above the band gap of 2.67 eV, of which a film 500 nm thick on a mirror, with no reflection at its front, absorbs 3.8. With only the radiative loss of a perfect absorber with that gap, a film's efficiency would be 8.3%. That is as uncertain as the absorption near the edge.", "The shift exceeds the gap that it corrects, so the strength of the absorption near the edge is uncertain. Where that absorption is strong, the index is uncertain too, even at long wavelengths. In a magnet one shift for all transitions is crude, and those within an ion's own shell, which colour many such crystals, are missing. Its magnetic order, with its orbitals, has less symmetry than the given structure, and so adds to any difference between polarisations. Domains, or warmth, would average that part out. With Pu, spin–orbit coupling could lower the edge by anything from almost nothing to about 1.2 eV, and no value from this spectrum is corrected for that. If p, d or f levels of Pu form a band edge, spin–orbit coupling mixes them, which can brighten a weak or forbidden transition, though not one that parity forbids, and can shrink the spread between polarisations. r²SCAN misplaces the f levels of Pu, so the transitions from or to them are unreliable.", "The order of its spins splits polarisations that the given structure makes alike, so the spread of the onsets is unsure, and the birefringence may owe something to that order.", "The remaining notes are on the crystal's structure and ground state.", "The ground state's moments on plutonium are the spins alone, without the orbital moments that spin–orbit coupling brings. The real moments on plutonium, and their order, may be quite different, or they may vanish.", "In its magnetic order, a distortion strains the crystal by up to 1.2% and shifts atoms by up to 0.08 Å, which is averaged out in the structure that is given.", "The ground state's band edges weren't searched for again with spin–orbit coupling, so its gap with that may be too wide."]}, "run_times": {"this_property": ["HSE06 single point with band energies (36 atoms, 12 k-points, bands at 6 k-points, spin-polarised): 43 min on 16 vCPUs (Intel Xeon).", "HSE06 single point with band energies (36 atoms, 12 k-points, bands at 6 k-points, spin-polarised): 27 min on 32 vCPUs (Intel Xeon).", "PBEsol+U single point, 2 runs (36 atoms, 4 k-points, spin-polarised): 38 to 49 s each on 4 vCPUs (Intel Xeon).", "PBEsol+U search for the lowest filling of the orbitals (36 atoms, 4 k-points, spin-polarised, light settings): 3.6 min on 4 vCPUs (Intel Xeon).", "r²SCAN single point with independent-particle optics, 2 runs (36 atoms, 75 k-points, spin-polarised): 1.9 min (1 k-point for the optics, 120 empty bands) and 68 min (195 empty bands, k·p interpolation between the k-points) on 16 vCPUs.", "Together these used 45 vCPU-hours."]}}